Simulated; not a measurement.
{"formula": "NiAl", "space_group": "Pmmn", "property": "Bader charges", "method": {"name": "r²SCAN, with Bader's analysis of the density", "program": "our DFT code", "known_error": "In our tests on over 100 crystals, our DFT code's and VASP's mean charges of an element differed by 0.01 e in the median, and by about 0.3 e at most, in perchlorates, where our DFT code's match a calculation with all the electrons."}, "notes": ["Sites are numbered by element in the order of the structure's list, and are given only where an element's atoms differ by 0.05 e or more.", "A Bader charge is not an oxidation state: in a salt it's usually smaller, and in an alloy it also counts how the atoms share the space.", "Our own script averages the atoms' charges, and gives any maximum of the density on a bond between two like atoms of a non-metal or metalloid to those atoms.", "Electrons between the atoms, as in an electride, count as an atom's unless the density has a maximum there."], "values": {"mean_charges_e": {"Ni": -1.84, "Al": 1.84}, "charges_of_unlike_sites_e": {"Ni1": -2.02, "Ni2": -1.75, "Al1": 1.93, "Al2": 1.79}, "mean_basin_volumes_Å3": {"Ni": 17.8, "Al": 6.0}}, "structure": {"origin_choice": 2, "cell": {"a": 2.857, "b": 12.336, "c": 4.047}, "sites": [["Ni", "2a", 0.25, 0.25, 0.0933], ["Ni", "4e", 0.25, 0.0865, 0.5962], ["Al", "2b", 0.25, 0.75, 0.4068], ["Al", "4e", 0.25, 0.5889, 0.9037]], "relaxed_in": "r²SCAN", "starting_structure": "a calculated one from the Alexandria database"}, "ground_state": {"method": "r²SCAN", "program": "our DFT code", "energy_above_hull_meV_per_atom": 69, "magnetic_order": "none"}, "notes_on_the_results": {"notes": ["The remaining notes are on the crystal's structure and ground state.", "The crystal lies 69 meV per atom above another structure of this formula, a measured one (COD 9008802) in space group Pm-3m."]}, "run_times": {"this_property": ["Our DFT code, r²SCAN single point with Bader charges (12 atoms, 594 k-points): 79 s on 4 vCPUs (Intel Xeon)."]}}